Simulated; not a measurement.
{"formula": "Ag2PbGeS4", "space_group": "Ama2", "property": "electric field gradients and quadrupole couplings", "method": {"name": "r²SCAN", "program": "dft", "known_error": "In our tests on 74 crystals, 83 quadrupole couplings of various elements lay typically 10% from the measured ones, and within 25% four times in five, though small ones can be far off."}, "notes": ["The gradients are for atoms at rest. Vzz is the tensor's principal value of largest size. A coupling is the size of eQVzz/h, for the isotope's tabulated quadrupole moment Q (Stone, IAEA, INDC(NDS)-0833, 2021). A site's number counts its element's sites in the structure's order.", "Spin–orbit coupling is left out, which can move the gradients at and beside Pb. In our tests it moved some heavy elements' by next to nothing, and Bi's in Bi₂Se₃ by over half.", "We haven't compared a gradient at Pb with measurement, so the known error doesn't cover it.", "The remaining notes are on the crystal's structure and ground state.", "r²SCAN puts Cu's and Ag's filled d levels too high, so such a compound's gap is typically 0.6 to 1.1 eV too narrow, and can close.", "With spin–orbit coupling a gap in r²SCAN is usually too narrow, so it needn't be nearer the real one than the gap without."], "caution": "Some of these results are doubtful; see the notes after them.", "structure": {"cell": {"a": 10.184, "b": 10.399, "c": 6.887}, "sites": [["Ag", "8c", 0.099, 0.117, 0], ["Pb", "4a", 0, 0, 0.484], ["Ge", "4b", 0.25, 0.2986, 0.4461], ["S", "4b", 0.25, 0.1172, 0.6148], ["S", "4b", 0.25, 0.4599, 0.6574], ["S", "8c", 0.0692, 0.3025, 0.2628]], "relaxed_in": "r²SCAN", "starting_structure": "a calculated one from the Materials Project"}, "values": {"sites": {"Ag": {"Vzz_1e21_V_per_m2": 12.6, "asymmetry": 0.98}, "Pb": {"Vzz_1e21_V_per_m2": -12.2, "asymmetry": 0.6}, "Ge": {"Vzz_1e21_V_per_m2": -1.53, "asymmetry": 0.86, "isotope": "73Ge", "quadrupole_coupling_size_MHz": 7.23, "highest_NQR_line_MHz": 1.13}, "S1": {"Vzz_1e21_V_per_m2": 12.8, "asymmetry": 0.35, "Vzz_axis": "towards a neighbouring Ge", "isotope": "33S", "quadrupole_coupling_size_MHz": 21.6, "highest_NQR_line_MHz": 11.0}, "S2": {"Vzz_1e21_V_per_m2": 10.9, "asymmetry": 0.02, "Vzz_axis": "towards a neighbouring Ge", "isotope": "33S", "quadrupole_coupling_size_MHz": 18.2, "highest_NQR_line_MHz": 9.11}, "S3": {"Vzz_1e21_V_per_m2": 11.0, "asymmetry": 0.32, "Vzz_axis": "towards a neighbouring Ge", "isotope": "33S", "quadrupole_coupling_size_MHz": 18.4, "highest_NQR_line_MHz": 9.36}}}, "ground_state": {"method": "r²SCAN", "program": "dft", "energy_above_hull_meV_per_atom": 0, "magnetic_order": "none"}, "notes_on_the_results": {"notes": ["By Löwdin's projections, S1's p orbital along the axis of Vzz holds 1.32 electrons, and the two across it 1.68 each on average; S2's p orbital along the axis of Vzz holds 1.33 electrons, and the two across it 1.69 each on average; S3's p orbital along the axis of Vzz holds 1.33 electrons, and the two across it 1.69 each on average. These counts move charge from anions to cations, so they compare only between sites with like neighbours, and to about 0.03 electron. In our tests such counts followed large changes of a gradient, but not always those of about 10%.", "Where the asymmetry is near 1, Vzz's sign and axis say little."]}, "run_times": {"this_property": ["r²SCAN single point with electric field gradients (16 atoms, 108 k-points): 39 s on 4 vCPUs (AMD EPYC).", "r²SCAN single point (16 atoms, 108 k-points): 51 s on 4 vCPUs (AMD EPYC).", "Together these used 6.0 vCPU-minutes."]}}